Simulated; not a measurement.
{"material": "amorphous SiO₂/largely crystalline HfO₂ with an oxide layer of 50% Ag and 50% Ba", "family": "dipole layers between amorphous silica and largely crystalline hafnia", "design": {"dopant": "Ag", "codopant": "Ba", "share": 50}, "added_cations_1e14_per_cm2": {"Ag": 3.63, "Ba": 3.63}, "method": "Learned potentials made this structure. NEP89 quenched the two films, and PET-MAD relaxed them, and then, with every mass set to 25 u, melted the middle of the stack at 5000 K, held it at 3200 K for 4.5 ps, cooled it to 1400 K in 9 ps and then to 100 K, and relaxed it. r²SCAN at 500 eV (PAW, Γ point, dipole correction) then relaxed it for up to 12 steps, towards 0.12 eV/Å. Atoms tagged 0 stayed where the potentials put them, and those tagged 2 moved as one body. The undoped stacks' and crystalline oxides' values were calculated beforehand in the DFT code, with the same PAW files. A threshold shift is the vacuum step of a blank, which is the same stack with a layer of HfO₂, less this stack's.", "check_against_measurements": "This method missed its check: for six elements, differences between mean shifts were 0.32 V off, where 0.25 was allowed and predicting no change gives 0.44. That supports a large change's direction, and not its size. The other quantities are unchecked. No measured shift was compared for Ag. No measured shift was compared for Ba.", "limits": "There is no silicon channel, gate metal or fixed charge, and the layer was put at the interface by hand. The potentials have no explicit long-range electrostatics. PET-MAD's energies favour large dipoles more than r²SCAN's do, so it probably exaggerates differences between layers. The slab's free faces can set its gap. The melt's height is fixed by an assumed volume for each oxide, which the added thickness mostly repeats.", "note": "This is one small glass. Its step scatters from glass to glass by 0.6 to 1.2 V, depending on the layer, so only the mean of many is a prediction. A state's shares are as the DFT code divides it among the atoms, and another division would give other shares.", "zero_of_the_shifts": "The blank only adds HfO₂ to HfO₂, which should shift nothing, yet its vacuum step lies 0.26 ± 0.05 V from that of the stack with no layer, for an unknown cause. So the zero of these shifts is unsure by about that much, and those from the blank were mostly more negative than the measured ones.", "threshold_shift_of_all_cells_V": {"mean": -1.157, "standard_error": 0.089, "cells": 121, "mean_from_the_stack_with_no_layer": -0.899}, "r2SCAN": {"vacuum_step_hafnia_less_silica_eV": -1.685, "slab_gap_eV": 3.132, "highest_filled_state_shares": {"Si": 0.01, "O": 0.35, "Hf": 0.0, "Ag": 0.62, "Ba": 0.0}, "lowest_empty_state_shares": {"Si": 0.03, "O": 0.51, "Hf": 0.19, "Ag": 0.19, "Ba": 0.08}, "threshold_shift_V": 0.177, "largest_force_left_eV_per_angstrom": 0.066, "dopants": {"Ag": {"effective_coordination_number": 2.29, "oxygen_bond_angstrom": 2.123, "share_of_its_oxygens_on_Si": 0.67, "share_of_its_oxygens_on_Hf": 0.33}, "Ba": {"effective_coordination_number": 5.2, "oxygen_bond_angstrom": 2.717, "share_of_its_oxygens_on_Si": 0.67, "share_of_its_oxygens_on_Hf": 0.38}}, "Si_O_Si_bridges": 43, "oxygens_on_one_Si": 10, "O_O_bonds": 0}, "structure_from_the_learned_potentials": {"cell_angstrom": [10.5, 10.5, 29.0], "elements": "Si O O O O O O Si O Si O O Si O Si Si O O O O O O O Si O Si Si Si O Si O O Si O Si O O O Si Si O O O O O O Si Si O O O O O O Si Si O O O O O Si Si O O O O Si O Si O Si O Hf Hf O Hf Hf Hf O O Hf Hf O O Hf Hf O Hf O O O O O O O Hf O Hf Hf O O O Hf O O O O O O Hf O O Hf O O O Hf O O O Hf O O O Hf O Hf O O O O O O O Hf Hf O Hf Hf O O O O Ag Ba O Ag Ba O Ba Ag O O Ba O O Ag", "tags": "00010101010100010110011010101001110000010110100111100011001011001011111012222121222122121121212221111221221122111111122222211221112121211221211111111111111111", "positions_angstrom": [[4.192, 7.309, 6.176], [10.113, 2.678, 6.852], [5.676, 0.878, 5.054], [4.123, 5.006, 12.124], [7.445, 2.252, 6.559], [0.27, 7.414, 10.667], [2.158, 2.069, 6.33], [4.099, 9.478, 11.049], [2.629, 6.923, 5.948], [2.611, 9.746, 13.453], [1.363, 6.406, 8.276], [2.251, 5.638, 10.575], [7.486, 5.762, 8.51], [6.693, 7.176, 8.397], [5.198, 10.013, 5.873], [8.826, 0.246, 9.643], [8.448, 8.192, 6.309], [7.687, 5.068, 9.938], [8.863, 3.15, 11.47], [10.499, 6.681, 5.909], [5.989, 3.708, 5.186], [3.676, 3.412, 10.056], [10.356, 10.466, 10.227], [3.377, 1.341, 7.126], [9.983, 5.502, 14.388], [1.363, 6.176, 6.649], [1.335, 0.145, 10.946], [5.959, 2.256, 5.936], [2.642, 9.823, 10.388], [1.162, 3.162, 7.012], [6.44, 9.789, 6.894], [10.34, 4.898, 10.069], [0.871, 6.203, 9.845], [5.122, 0.25, 11.243], [8.837, 1.728, 7.156], [5.156, 6.067, 5.816], [8.263, 9.516, 8.712], [6.666, 4.734, 7.556], [5.213, 7.354, 9.014], [2.782, 7.79, 15.732], [4.788, 8.552, 5.27], [9.195, 1.4, 13.582], [4.765, 5.894, 9.639], [4.737, 2.256, 7.036], [7.856, 0.18, 10.93], [1.644, 3.34, 8.568], [6.424, 5.077, 5.962], [6.591, 0.298, 11.988], [6.786, 1.846, 12.592], [3.421, 0.473, 14.055], [3.656, 8.886, 12.506], [8.926, 6.031, 7.827], [8.643, 1.626, 8.764], [3.774, 10.405, 6.542], [8.321, 2.501, 12.896], [8.963, 4.662, 10.867], [4.245, 7.67, 7.773], [7.83, 5.786, 5.461], [4.982, 8.45, 10.164], [1.404, 4.589, 6.325], [2.0, 8.761, 14.608], [8.501, 5.352, 13.761], [8.938, 6.659, 6.316], [8.978, 0.225, 6.544], [1.265, 10.161, 12.521], [2.813, 1.052, 8.623], [7.495, 6.483, 14.23], [2.503, 2.398, 9.56], [1.708, 1.742, 10.824], [3.755, 5.0, 10.563], [6.799, 9.711, 13.107], [8.029, 9.513, 7.102], [6.18, 7.289, 18.205], [9.618, 1.508, 23.52], [4.37, 9.341, 22.418], [0.872, 7.902, 23.943], [6.119, 1.506, 23.52], [0.67, 3.174, 18.262], [9.618, 6.757, 23.518], [4.429, 9.603, 20.287], [2.62, 8.225, 22.126], [7.868, 9.344, 22.422], [2.62, 6.754, 23.516], [4.422, 4.384, 20.29], [0.866, 5.462, 23.885], [0.869, 4.091, 22.417], [9.564, 5.832, 19.813], [7.864, 5.464, 23.892], [2.631, 0.342, 19.884], [5.979, 9.827, 18.225], [7.87, 2.656, 23.946], [1.65, 7.543, 16.878], [6.12, 2.977, 22.13], [0.833, 9.61, 20.335], [7.871, 7.905, 23.946], [4.369, 7.902, 23.944], [7.868, 4.094, 22.42], [0.911, 2.646, 16.442], [7.858, 8.536, 18.221], [6.143, 0.564, 19.793], [7.884, 9.699, 20.053], [2.62, 2.974, 22.125], [4.367, 2.653, 23.944], [4.493, 8.485, 18.402], [7.864, 0.215, 23.894], [9.607, 0.255, 21.935], [7.897, 1.704, 20.227], [8.82, 5.663, 12.142], [0.872, 2.653, 23.944], [2.615, 0.25, 21.934], [2.624, 5.376, 19.856], [7.852, 6.877, 20.035], [2.629, 4.049, 18.31], [4.59, 3.104, 18.148], [4.4, 2.398, 16.428], [4.052, 6.803, 19.468], [6.362, 1.918, 18.241], [0.87, 9.341, 22.418], [9.618, 8.229, 22.13], [6.115, 0.254, 21.934], [0.866, 0.212, 23.887], [4.369, 4.092, 22.417], [2.616, 5.5, 21.933], [9.404, 1.907, 18.198], [6.215, 4.456, 18.259], [6.12, 6.754, 23.519], [6.113, 5.503, 21.932], [6.105, 5.848, 19.731], [9.871, 9.757, 18.254], [1.026, 6.788, 19.77], [4.37, 0.211, 23.89], [0.807, 4.307, 20.266], [6.12, 8.227, 22.131], [4.182, 1.583, 19.501], [9.607, 5.504, 21.933], [7.87, 3.138, 18.776], [9.627, 0.53, 19.79], [9.619, 2.978, 22.13], [2.62, 1.505, 23.517], [0.824, 8.359, 18.546], [4.369, 5.46, 23.889], [9.542, 7.241, 18.199], [7.863, 4.408, 20.32], [1.062, 1.568, 19.497], [5.413, 6.437, 14.552], [1.847, 5.176, 13.402], [2.59, 9.498, 18.414], [9.657, 6.317, 16.288], [9.906, 0.544, 15.837], [7.942, 3.803, 13.832], [5.753, 0.089, 15.508], [5.408, 3.501, 12.677], [3.283, 6.46, 14.985], [4.084, 8.541, 16.395], [9.097, 8.381, 12.415], [9.517, 4.463, 18.278], [7.936, 9.303, 16.463], [2.484, 1.845, 15.356]]}, "structure_after_r2SCAN": {"cell_angstrom": [10.5, 10.5, 29.0], "elements": "Si O O O O O O Si O Si O O Si O Si Si O O O O O O O Si O Si Si Si O Si O O Si O Si O O O Si Si O O O O O O Si Si O O O O O O Si Si O O O O O Si Si O O O O Si O Si O Si O Hf Hf O Hf Hf Hf O O Hf Hf O O Hf Hf O Hf O O O O O O O Hf O Hf Hf O O O Hf O O O O O O Hf O O Hf O O O Hf O O O Hf O O O Hf O Hf O O O O O O O Hf Hf O Hf Hf O O O O Ag Ba O Ag Ba O Ba Ag O O Ba O O Ag", "tags": "00010101010100010110011010101001110000010110100111100011001011001011111012222121222122121121212221111221221122111111122222211221112121211221211111111111111111", "positions_angstrom": [[4.192, 7.309, 6.176], [10.113, 2.678, 6.852], [5.676, 0.878, 5.054], [4.142, 4.986, 12.129], [7.445, 2.252, 6.559], [0.232, 7.482, 10.595], [2.158, 2.069, 6.33], [4.131, 9.51, 11.0], [2.629, 6.923, 5.948], [2.789, 9.842, 13.431], [1.363, 6.406, 8.276], [2.246, 5.695, 10.594], [7.486, 5.762, 8.51], [6.693, 7.176, 8.397], [5.198, 10.013, 5.873], [8.856, 0.244, 9.63], [8.448, 8.192, 6.309], [7.689, 5.106, 9.952], [8.856, 3.175, 11.386], [10.499, 6.681, 5.909], [5.989, 3.708, 5.186], [3.663, 3.444, 10.051], [10.375, 10.477, 10.262], [3.377, 1.341, 7.126], [10.274, 5.419, 14.302], [1.363, 6.176, 6.649], [1.364, 0.155, 10.967], [5.959, 2.256, 5.936], [2.649, 9.822, 10.381], [1.162, 3.162, 7.012], [6.44, 9.789, 6.894], [10.351, 4.932, 10.025], [0.876, 6.245, 9.852], [5.136, 0.308, 11.166], [8.837, 1.728, 7.156], [5.156, 6.067, 5.816], [8.263, 9.516, 8.712], [6.666, 4.734, 7.556], [5.213, 7.354, 9.014], [3.278, 8.025, 15.677], [4.788, 8.552, 5.27], [9.253, 1.371, 13.411], [4.756, 5.918, 9.666], [4.737, 2.256, 7.036], [7.871, 0.224, 10.895], [1.644, 3.34, 8.568], [6.424, 5.077, 5.962], [6.599, 0.32, 11.909], [6.822, 1.861, 12.577], [3.667, 0.58, 13.912], [3.739, 8.921, 12.467], [8.926, 6.031, 7.827], [8.643, 1.626, 8.764], [3.774, 10.405, 6.542], [8.375, 2.519, 12.804], [8.996, 4.705, 10.835], [4.245, 7.67, 7.773], [7.83, 5.786, 5.461], [5.025, 8.493, 10.128], [1.404, 4.589, 6.325], [2.272, 8.936, 14.698], [8.758, 5.323, 13.753], [8.938, 6.659, 6.316], [8.978, 0.225, 6.544], [1.382, 10.233, 12.576], [2.813, 1.052, 8.623], [7.872, 6.494, 14.368], [2.509, 2.409, 9.559], [1.732, 1.748, 10.829], [3.721, 5.032, 10.578], [6.8, 9.72, 13.016], [8.029, 9.513, 7.102], [6.68, 7.83, 17.905], [10.14, 2.107, 23.18], [4.892, 9.94, 22.079], [1.393, 8.501, 23.604], [6.641, 2.105, 23.181], [1.197, 3.737, 17.926], [10.14, 7.356, 23.179], [4.935, 10.198, 19.954], [3.142, 8.823, 21.787], [8.39, 9.943, 22.082], [3.141, 7.353, 23.176], [4.919, 4.963, 19.951], [1.387, 6.06, 23.546], [1.391, 4.689, 22.078], [10.092, 6.385, 19.482], [8.386, 6.063, 23.553], [3.154, 0.928, 19.542], [6.491, 10.353, 17.902], [8.392, 3.255, 23.606], [2.411, 7.722, 17.027], [6.641, 3.575, 21.791], [1.362, 10.202, 20.009], [8.392, 8.504, 23.607], [4.89, 8.501, 23.605], [8.389, 4.693, 22.081], [1.472, 3.246, 16.084], [8.374, 9.049, 17.931], [6.649, 1.133, 19.439], [8.393, 10.276, 19.731], [3.141, 3.573, 21.786], [4.889, 3.252, 23.605], [4.991, 9.015, 18.112], [8.386, 0.814, 23.555], [10.129, 0.854, 21.596], [8.404, 2.28, 19.88], [8.871, 5.671, 12.136], [1.393, 3.251, 23.604], [3.136, 0.849, 21.594], [3.134, 5.984, 19.501], [8.389, 7.452, 19.668], [3.146, 4.627, 17.979], [5.097, 3.687, 17.785], [4.848, 3.01, 16.061], [4.602, 7.394, 19.255], [6.871, 2.472, 17.882], [1.391, 9.939, 22.078], [10.139, 8.828, 21.791], [6.636, 0.852, 21.595], [1.387, 0.81, 23.548], [4.891, 4.69, 22.078], [3.137, 6.099, 21.594], [9.927, 2.454, 17.854], [6.726, 5.016, 17.93], [6.641, 7.353, 23.18], [6.635, 6.102, 21.593], [6.618, 6.4, 19.406], [10.377, 10.285, 17.956], [1.486, 7.396, 19.619], [4.891, 0.81, 23.55], [1.333, 4.885, 19.914], [6.642, 8.826, 21.792], [4.693, 2.159, 19.133], [10.128, 6.103, 21.594], [8.382, 3.695, 18.425], [10.139, 1.102, 19.448], [10.14, 3.577, 21.791], [3.141, 2.104, 23.178], [1.35, 8.894, 18.32], [4.89, 6.059, 23.549], [10.112, 7.78, 17.852], [8.38, 4.979, 19.976], [1.582, 2.142, 19.153], [5.797, 6.518, 14.576], [2.263, 4.906, 13.93], [3.09, 10.091, 18.063], [10.105, 6.738, 15.961], [10.382, 0.947, 15.55], [8.149, 3.784, 13.839], [6.211, 0.496, 15.244], [5.429, 3.458, 12.521], [3.706, 6.677, 14.941], [4.586, 8.908, 16.126], [9.13, 8.413, 12.431], [10.048, 5.009, 17.948], [8.461, 9.712, 16.131], [2.96, 1.978, 15.277]]}, "run_times": ["melt and quench of 2 cells with the learned potential PET-MAD, 64 runs (158 atoms): 1,926 to 5,491 s each on 4 vCPUs (AMD EPYC, Intel Xeon).", "r²SCAN relaxation, 122 runs (158 atoms): 113 to 1,238 s each on 16 vCPUs (AMD EPYC, Intel Xeon).", "HSE06 single point, 3 runs (158 atoms): 436 to 869 s each on 16 vCPUs (AMD EPYC, Intel Xeon)."]}